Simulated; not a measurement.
{"formula": "Cm2WN4", "space_group": "Fddd", "property": "electric field gradients and quadrupole couplings", "method": {"name": "r²SCAN", "program": "dft", "known_error": "In our tests on 74 crystals, none a known magnet or with a U, 83 quadrupole couplings lay typically 10% from the measured ones, but small ones can be far off, and in four salts with nearly degenerate d orbitals Fe's Mössbauer splittings were mostly 1.6 to 3 times too large."}, "notes": ["The gradients are for atoms at rest. Vzz is the tensor's principal value of largest size. A coupling is the size of eQVzz/h, for the isotope's tabulated quadrupole moment Q (Stone, IAEA, INDC(NDS)-0833, 2021).", "Spin–orbit coupling is left out, which can move the gradients at and beside Cm and W. In our tests it moved some heavy elements' by next to nothing, and Bi's in Bi₂Se₃ by over half.", "We haven't compared a gradient at W with measurement, so the known error doesn't cover it.", "The gradients are those of the magnetic state, whose order, uneven filling of the orbitals or slight distortion can give a site a gradient or an asymmetry that the structure's symmetry forbids. Where it makes a site's atoms differ, the largest is given. An NQR line leaves out the hyperfine field of that order, which would split it.", "The remaining notes are on the crystal's structure and ground state.", "Nearly all the compounds of Cm from which the hull is built are copies of like elements' compounds, so a missing competing phase is likelier than usual.", "The gap in r²SCAN is typically 20 to 30% too narrow, by our tests.", "With spin–orbit coupling a gap in r²SCAN is usually too narrow, so it needn't be nearer the real one than the gap without.", "r²SCAN can choose the wrong magnetic order, or give one to a crystal that really has none."], "caution": "Some of these results are doubtful; see the notes after them.", "structure": {"origin_choice": 2, "cell": {"a": 6.597, "b": 10.468, "c": 12.743}, "sites": [["Cm", "16f", 0.125, 0.435, 0.125], ["W", "8a", 0.125, 0.125, 0.125], ["N", "32h", 0.0357, 0.2594, 0.4492]], "relaxed_in": "r²SCAN", "starting_structure": "a guess, made by putting other elements into another crystal's structure, with its cell estimated from like compounds, by learned potentials and a fit to DFT's volumes"}, "values": {"sites": {"Cm": {"Vzz_1e21_V_per_m2": null}, "W": {"Vzz_1e21_V_per_m2": -28.7, "asymmetry": 0.85}, "N": {"Vzz_1e21_V_per_m2": -2.29, "asymmetry": 0.79, "Vzz_axis": "at 24° to its shortest bond (to W)", "isotope": "14N", "quadrupole_coupling_size_MHz": 1.13, "highest_NQR_line_MHz": 1.07}}}, "ground_state": {"method": "r²SCAN", "program": "dft", "energy_above_hull_meV_per_atom": 0, "magnetic_order": "antiferromagnetic"}, "notes_on_the_results": {"notes": ["In 10²¹ V/m², Vzz comes out as −64.9 (asymmetry 0.48) at Cm. That isn't given as a value, since the f shell may be partly filled, and this calculation can't be relied on for which of its orbitals are filled.", "By Löwdin's projections, N's p orbital along the axis of Vzz holds 1.40 electrons, and the two across it 1.37 each on average. These counts move charge from anions to cations, so they compare only between sites with like neighbours, and to about 0.03 electron. In our tests an imbalance of under 0.2 electron followed the gradient poorly.", "Where the asymmetry is near 1, Vzz's sign and axis say little."]}, "run_times": {"this_property": ["r²SCAN single point with electric field gradients (14 atoms, 192 k-points, spin-polarised): 24 s on 16 vCPUs (Intel Xeon).", "r²SCAN single point (14 atoms, 192 k-points, spin-polarised): 54 s on 16 vCPUs (Intel Xeon).", "Together these used 21 vCPU-minutes."]}}